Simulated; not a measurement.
{"formula": "La7Zn", "space_group": "Fm-3m", "property": "relaxed structure and formation energy", "method": {"name": "r²SCAN", "program": "dft", "known_error": "On alloys and other crystals with few anions or none in our tests, it missed measured formation enthalpies by 0.05 eV per atom and volumes by 1.5% on average. Its competing phases and elements may have used any of our builds. Put on one zero, their energies agreed within 0.13 meV per atom in nine of ten, but about one magnetic run in fifty ended in another state."}, "notes": ["A learned potential took the relaxation's first steps, and DFT finished it. No distortion of lower symmetry was looked for, except any that an order of spins or orbitals brings, so the crystal may be unstable against one.", "The hull is built from a list of measured and predicted phases of these elements, in the same method. Most of those were relaxed by a learned potential and then loosely by DFT, which in a few left the potential's cell as it was.", "The states at the Fermi level are averaged over about 0.1 eV.", "A label such as La1 counts that element's sites, in the structure's order.", "The formation energy is relative to double hcp La and hcp Zn.", "Our list of phases has no other structure of this formula, so none was compared."], "structure": {"cell": {"a": 10.183}, "sites": [["La", "4a", 0, 0, 0], ["La", "24d", 0, 0.25, 0.25], ["Zn", "4b", 0.5, 0.5, 0.5]], "relaxed_in": "r²SCAN", "before_relaxation": {"source": "a calculated one from the Alexandria database", "space_group": "Fm-3m", "cell": {"a": 10.208}, "sites": [["La", "4a", 0, 0, 0], ["La", "24d", 0, 0.25, 0.25], ["Zn", "4b", 0.5, 0.5, 0.5]]}}, "values": {"formation_energy_eV_per_atom": -0.016, "energy_above_hull_meV_per_atom": 75, "cohesive_energy_eV_per_atom": 3.64, "band_gap_eV": 0.0, "states_at_fermi_level_per_eV_per_atom": 1.05, "unenhanced_sommerfeld_coefficient_mJ_per_K2_per_mol_of_atoms": 2.47, "density_g_per_cm3": 6.53, "volume_Å3_per_atom": 33.0, "magnetic_order": "none", "dimensions_of_bonding": 3, "is_polar": false, "nearest_neighbours_Å": {"La–La": 3.6, "La–Zn": 3.6}, "neighbours": {"La1": "12 La at 3.60 Å [cuboctahedron]", "La2": "10 La at 3.60 Å and 2 Zn at 3.60 Å [cuboctahedron]", "Zn": "12 La at 3.60 Å [cuboctahedron]"}, "lowest_mixture_of_other_formulas": [{"formula": "La", "share_of_atoms": 0.625}, {"formula": "La2Zn", "space_group": "I4/mmm", "share_of_atoms": 0.375, "formation_energy_eV_per_atom": -0.242, "structure_is_by_analogy": true}], "energy_above_that_mixture_meV_per_atom": 75}, "notes_on_the_results": {"notes": ["No lower state came from starting with parallel or opposed spins."]}, "run_times": {"relaxation_and_ground_state": ["The learned potential PET-MAD, first guess at the structure, which DFT may not use (8 atoms): 9 s on 4 vCPUs (AMD EPYC).", "r²SCAN single point, 16 runs: from 6 s (8 atoms, 5×5×5 k-mesh, light settings) to 44 s (16 atoms, 64 k-points, spin-polarised, light settings) on 4 vCPUs (AMD EPYC), summing to 4.8 min.", "r²SCAN single point (16 atoms, 64 k-points, spin-polarised, light settings): 21 s on 16 vCPUs (AMD EPYC).", "r²SCAN relaxation (8 atoms, 6×6×6 k-mesh, 4 steps): 14 s on 4 vCPUs (AMD EPYC).", "r²SCAN single point with band energies (8 atoms, 6×6×6 k-mesh, bands at 47 k-points): 18 s on 4 vCPUs (AMD EPYC).", "Together these used 28 vCPU-minutes."]}}